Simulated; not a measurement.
{"formula": "TmPtSb", "space_group": "F-43m", "property": "point defect", "of": {"defect": "interstitial H"}, "method": {"name": "r²SCAN supercell at one k-point, searched from several starting structures in PBEsol, corrected for its size, and set against HSE06's band edges", "program": "VASP 6.6.1, with our DFT code for the band edges and the permittivity, and pydefect 0.10.1 for the correction", "known_error": "Hydrogen's levels were 0.07 eV from measured ones on average in eight semiconductors; formation energies were 0.5 eV off for Schottky and Frenkel pairs, nearly all in halides, and a like calculation of neutral oxygen vacancies was 0.8 eV off."}, "notes": ["Charges from +1 to −1 were calculated, in a supercell of 48 atoms whose images lie 11.3 Å apart. There, at one mean-value k-point, away from Γ, VASP relaxed eleven defect structures with PBEsol, and then, with r²SCAN, the best at each charge that the defect held. A relaxation stops, often at its first step in the second functional, once it is predicted to gain under 4 meV more in the first or 8 meV in the second, and that gain is counted. One that runs out of steps may have up to 50 meV left. The size correction (after Kumagai and Oba) uses a static permittivity of 16.8, from our DFT code's perturbation theory with r²SCAN. That functional gives this crystal a direct gap of only 0.29 eV, so the permittivity is a rough one, from a coarse k-mesh that avoids the points of high symmetry.", "H₂ is taken as no richer than at 1000 K and 1 bar, and all else is at 0 K.", "Only its likeliest places were calculated, so a lower one may have been missed. Only the nearest neighbours are listed, so longer bonds may be left out.", "The remaining notes are on the crystal's structure and ground state.", "Tm is calculated as trivalent, with its 4f electrons held in the core, so their moment and levels are left out. Its PAW file is pslibrary's, regenerated with an added f projector that was set by agreement with VASP.", "Tm's empty 4f level may really lie below the conduction band, and narrow the gap.", "The ground state's band edges weren't searched for again with spin–orbit coupling, so its gap with that may be too wide. The ground state's two gaps alone don't show whether spin–orbit coupling has inverted the bands.", "With spin–orbit coupling a gap in r²SCAN is usually too narrow, unless the bands are inverted, so it needn't be nearer the real one than the gap without.", "The ground state's values with spin–orbit coupling are our DFT code's without it, plus the changes that VASP finds in r²SCAN, since our DFT code can't add it with our PAW files that hold 4f electrons in the core."], "caution": "The crystal's structure or ground state is in some doubt; see the notes after the results.", "structure": {"cell": {"a": 6.511}, "sites": [["Tm", "4a", 0, 0, 0], ["Pt", "4c", 0.25, 0.25, 0.25], ["Sb", "4b", 0.5, 0.5, 0.5]], "relaxed_in": "r²SCAN", "starting_structure": "a calculated one from the Materials Project"}, "values": {"host_band_gap_eV": 0.61, "stable_charges": [1, -1], "transition_levels": [{"charges": "+1/-1", "above_valence_band_eV": 0.14, "below_conduction_band_eV": 0.48}], "formation_energy_with_fermi_level_at_valence_band_top_eV": {"+1": 1.72, "-1": 1.99}, "formation_energy_with_fermi_level_in_mid_gap_eV": 1.68, "growth_for_these_energies": {"favours_the_defect": "most", "chemical_potentials_from_elements_at_0_K_eV": {"H": -0.71}, "in_equilibrium_with": ["H₂ gas at 1000 K and 1 bar"]}}, "ground_state": {"method": "r²SCAN", "program": "our DFT code", "energy_above_hull_meV_per_atom": 0, "magnetic_order_without_4f_moments": "none"}, "notes_on_the_results": {"notes": ["Aligned by the mean electrostatic potential, HSE06's valence-band top lies 0.14 eV below r²SCAN's, and its conduction-band bottom 0.20 eV above r²SCAN's, whose gap is 0.28 eV with the supercell's settings. These values leave out spin–orbit coupling, which narrows the ground state's gap by 0.23 eV. The 4f electrons of Tm are held in the core, so any band edge, level or trapping that they would bring is left out. Unless it is said below, a deep level stays put while those edges move, so its depth changes by that edge's shift.", "The level (+1/−1) takes more than one electron at once (negative U), and there the charge 0 lies 0.12 eV higher by a hydrogen-like estimate.", "At a charge of +1, it has 1 Pt at 1.66 Å. At a charge of −1, it has 4 Tm at 2.62 to 2.69 Å and 4 Sb at 2.85 to 2.89 Å.", "The remaining notes are on the crystal's structure and ground state.", "Without spin–orbit coupling, a narrow gap in r²SCAN of a compound of Sb, Te, Hg or Tl can be too wide as well as too narrow."]}, "run_times": {"this_property": ["Our DFT code, r²SCAN single point (3 atoms, 5×5×5 k-mesh): 4 s on 4 vCPUs (AMD EPYC).", "Our DFT code, HSE06 single point (3 atoms, 6×6×6 k-mesh): 12 s on 16 vCPUs (AMD EPYC).", "Our DFT code, HSE06 single point with band energies (3 atoms, 6×6×6 k-mesh, bands at 2 k-points): 25 s on 16 vCPUs (AMD EPYC).", "Our DFT code, r²SCAN single point with band energies (3 atoms, 7×7×7 k-mesh, bands at 4 k-points): 5 s on 4 vCPUs (AMD EPYC).", "Our DFT code, r²SCAN DFPT permittivity and Born charges with their ground state (3 atoms, 5×5×5 k-mesh): 31 s on 4 vCPUs (AMD EPYC).", "Our DFT code, r²SCAN DFPT Γ-point phonons with their ground state (3 atoms, 5×5×5 k-mesh): 48 s on 4 vCPUs (AMD EPYC).", "pydefect, finite-size charge corrections, 11 runs: 2 to 3 s each on 4 vCPUs (AMD EPYC), summing to 23 s.", "Its runs, timed or not, include those on the perfect crystal, and any on an element, but not those behind its hull of competing phases."]}}